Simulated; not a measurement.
{"formula": "Nb2V4Ge3C3", "space_group": "C2/c", "property": "plasma frequency and Fermi velocity", "method": {"name": "r²SCAN", "program": "The DFT code and BoltzTraP2 26.3.1", "known_error": "In our tests on 28 metals, its plasma frequencies missed the measured ones by 13% in the median and were mostly too high, most of all in the magnets Fe and FeSn, at 1.7 and 2.6 times the measured."}, "notes": ["BoltzTraP2 interpolated the bands from 1469 irreducible k-points. The sums over the Fermi surface are at 300 K, without spin–orbit coupling. The plasma frequency is Drude's, unscreened. All electrons are taken to have one mean free path λ, which isn't calculated. Correlations that make electrons heavier are left out."], "structure": {"cell": {"a": 9.237, "b": 5.329, "c": 12.656, "beta": 104.07}, "sites": [["Nb", "8f", 0.0494, 0.0824, 0.9007], ["V", "8f", 0.1116, 0.4148, 0.0847], ["V", "8f", 0.2227, 0.4179, 0.4153], ["Ge", "4e", 0, 0.546, 0.25], ["Ge", "8f", 0.1853, 0.1014, 0.25], ["C", "4c", 0.25, 0.25, 0], ["C", "8f", 0.0857, 0.2563, 0.5]], "relaxed_in": "r²SCAN", "starting_structure": "a calculated one from the Open Quantum Materials Database"}, "values": {"plasma_frequency_eV": 3.36, "rms_fermi_velocity_1e5_m_per_s": 3.26, "resistivity_times_mean_free_path_1e-16_ohm_m2": 15.8, "lowest_plasma_frequency_eV": 2.78, "highest_plasma_frequency_eV": 3.62, "resistivity_times_mean_free_path_along_best_axis_1e-16_ohm_m2": 13.8, "resistivity_times_mean_free_path_along_worst_axis_1e-16_ohm_m2": 22.0}, "ground_state": {"method": "r²SCAN", "program": "dft", "energy_above_hull_meV_per_atom": 17, "magnetic_order": "none"}, "notes_on_the_results": {"notes": ["The plasma frequency is 3.62 eV at 4° from a, 3.60 along b and 2.78 at 4° from the normal to the ab plane, with a root mean square of 3.36. On their own k-mesh, these sums have 0.51 states per eV and atom at the Fermi level.", "The resistivity times λ is 13.8 × 10⁻¹⁶ Ω m² along b, 14.0 at 4° from a and 22.0 at 4° from the normal to the ab plane, with a harmonic mean of 15.8."]}, "run_times": {"this_property": ["r²SCAN single point with band energies, 8 runs (24 atoms, 180 k-points): from 26 s (bands at 69 k-points) to 1.8 min (bands at 734 k-points) on 16 vCPUs, summing to 8.8 min.", "BoltzTraP2, band interpolation and Boltzmann transport, 4 runs (24 atoms, 14 bands): from 5 s (518 irreducible k-points) to 19 s (1,469 irreducible k-points) on 4 vCPUs (Intel Xeon), summing to 37 s.", "Together these used 2.4 vCPU-hours."]}}